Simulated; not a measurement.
{"subject": "A step of wet etching: the Ge–H bond of Ge(GeH₃)(SiH₃)₂–H, attacked in water by water, with 3 further water molecules", "context": "The cluster is a free molecule that stands for one site of SiGe, with no lattice to hold it. The etchant is met in rinses and every aqueous bath. Clusters and etchants are crossed systematically, so this needn't be a workable etch, and one step's rate isn't a film's etch rate.", "cluster_smiles": "[SiH3][Ge:1]([SiH3])([GeH3])[H:2]", "etchant_smiles": "[OH2:3]", "numbered_atoms": "1 is the centre, 2 leaves it, and 3 or an atom like it attacks. Protons on N, O, S and halogens are free to move, so the names are of the starting forms.", "total_charge": 0, "method": {"search": "A learned potential (OrbMol-v2), with a correction for the solvent that we fitted to DFT, searched at random for the complexes, intermediates and saddles, with protons passing directly or by way of the other molecules. It kept only paths on which the named etchant breaks the named bond, though a water may bind the centre too, and which leave the cluster's other bonds whole. So an attack by another of the molecules, on another bond or on a capping group may be faster. Most of that search ran on a quicker network that we taught to copy the potential, which then refined the lowest. All structures are closed shells, so no path by way of radicals, or of the solid's own electrons and holes, was searched.", "structures_and_vibrations": "B3LYP-D4 in PySCF, in a C-PCM continuum of water with SMD's radii (but at least 2 Å for metals), then converged the lowest candidates, followed each saddle downhill to both its ends by relaxations in short steps, and gave the vibrations, by differences of its forces. Its basis is def2-SVP on H to F, and def2-TZVP on heavier atoms without the main groups' f functions, with diffuse functions on N, chalcogens and halogens. Every structure, vibration and energy here is from DFT or beyond. ", "energies": "Final energies are single points by PySCF, in the def2-TZVPD basis with density fitting, in SMD's continuum of water at 25 °C, with SMD18's radii for Br and I and at least 2 Å for each metal. Elements past Kr have def2's scalar-relativistic core potentials, and there is no other relativity, no spin–orbit coupling and no counterpoise correction. The second continuum is C-PCM, with 1.2 times the van der Waals radii (1.32 Å for H, and at least 2.4 Å for metals) and no surface tensions. The values in a vacuum are on the same structures. There most ions with two or more negative charges don't bind their last electrons, which only the basis holds in. CCSD(T) is a composite estimate of its basis limit in a vacuum, with ωB97M-V's solvation energy added: Hartree–Fock in quadruple zeta, MP2's correlation extrapolated from triple and quadruple zeta (both by PySCF), and Psi4's DLPNO-CCSD(T) less its local MP2 in triple zeta, with its normal cut-offs, but for a tight one on pairs and looser ones on triples. The bases are jun-cc-pV(n+d)Z for H, B to F and Al to Cl, cc-pwCVnZ for the d block, and aug-cc-pwCVnZ less its highest diffuse shell for the heavier p block, with core potentials from Cu on. The d block's outer cores and the heavier p block's d shells are correlated, and other cores are frozen. On 14 small reactions of ours, the local approximation was 0.014 eV (0.6% of their mean size) from canonical CCSD(T) on average, and at most 0.04 eV (3%), and bound every complex a little too weakly.", "charges_and_bond_orders": "Charges, Wiberg's bond orders (both in intrinsic atomic orbitals) and frontier levels are ωB97M-V's in SMD. Atoms are numbered by their lines in that point's own structure, and angles are in degrees.", "free_energies": "A free energy adds to each method's energy the zero-point and thermal terms of a rigid rotor and harmonic oscillator, with Grimme's free-rotor entropy for soft modes, at 1 mol/L. Each state is the lowest arrangement that was found for it, with no symmetry number or entropy of conformers, so values are for one bond. Changes of conformer and of hydrogen bonds, the moves of protons away from an intermediate's centre or within the reactants' and products' complexes, and a metal's uptake of water are all taken to be fast.", "barriers_and_rates": "The barrier is the largest rise in free energy along the path, from the separate reactants, their complex, or any intermediate that is reached before that rise's top. B3LYP-D4, with estimated thermal terms, judges which minima off the path are so reached. But where such a minimum seemed deep enough to raise the barrier, and its way in lay within about 30 kJ/mol of that top, ωB97M-V at 25 °C settles it for all methods. Every method's barrier is along the path that is lowest by ωB97M-V, which needn't be its own lowest. Rates are Eyring's, with no tunnelling or recrossing. The continuum is that of pure water at 25 °C at every temperature, which is a rough stand-in for a hot or concentrated bath, and its own entropy is counted in the energy. Bringing molecules together costs a gas's entropy here, so a barrier from the separate reactants probably grows too fast with temperature, by roughly 15 kJ/mol in 100 K, and these rates give no reliable activation energy."}, "known_errors": "These calculations missed their check against measurements, in every method. On 31 measured rates of molecules in water, ωB97M-V's barriers are 13 kJ/mol (17%) off on average, which is over a hundredfold in rate. It orders 49 of 53 clearly different pairs of molecules' rates rightly, but its differences are about as far off as the measured ones are large. Against 19 etch rates of Si, Ge and their compounds, each taken as one site's barrier, it's 27 kJ/mol (30%) off, and orders only 16 of 21 clear pairs rightly, so it doesn't predict selectivities. Its 22 activation energies are 30 kJ/mol (51%) too low on average. No molecule tested an oxidation, fluoride's attack on Si, or any bond of Si or Ge but Si–O, and nothing tested HfO₂, ZrO₂, a low-k film or any III–V compound but AlN. For bonds of Ge, ωB97M-V rightly makes SiGe slower than Si in TMAH, but with a barrier 40 kJ/mol (46%) too high. That of Ge in H₂O₂ is 57 (83%) too high, which wrongly makes it slower than Si there, though it really etches far faster. In our own tests, three new searches in place of the one, with an earlier and less thorough way of following them up, moved 102 barriers by 4 kJ/mol (6%) on average, 13 of them by over 10, and by at most 26. Converging and vibrating the structures again in a triple-zeta basis on every atom moved 21 smaller cases' barriers by 1.2 kJ/mol (1.4%) on average, and by at most 4. The forces leave out the grid's response. Adding it, on a finer grid, moved 34 structures' free energies by 0.3 kJ/mol on average (0.4% of a typical barrier), and by at most 3.", "separate_reactants": {"about": "The zero of every level is the cluster alone at 1 mol/L, and the etchant together with its waters at 13.8 mol/L, which is pure water's 55.3 shared among such clusters, each in the continuum.", "cluster": {"centre": "Ge2", "centre's_charge": -0.08, "centre's_neighbours": [{"atoms": "Ge2–H8", "group": "H, which leaves", "length_ang": 1.547, "bond_order": 0.96, "charge": -0.06}, {"atoms": "Ge2–Si1", "group": "SiH₃", "length_ang": 2.39, "bond_order": 0.99, "charge": 0.45, "angle_from_the_leaving_atom": 109}, {"atoms": "Ge2–Si3", "group": "SiH₃", "length_ang": 2.39, "bond_order": 0.99, "charge": 0.45, "angle_from_the_leaving_atom": 109}, {"atoms": "Ge2–Ge4", "group": "GeH₃", "length_ang": 2.44, "bond_order": 0.99, "charge": 0.29, "angle_from_the_leaving_atom": 109}], "highest_filled_eV": -9.432, "lowest_empty_eV": 1.057}, "etchant_with_its_waters": {"molecules": "4 H₂O", "highest_filled_eV": -11.552}}, "mechanism": "direct: no adduct of the new group was found to lie on the path", "lowest_path_found": [{"point": "the reactants' complex", "molecules": "Ge₂Si₂H₁₀ + 4 H₂O", "free_energy_at_25_C_kJ_per_mol": {"ωB97M-V": 20.9, "PBE0-D3(BJ)": 20.0, "r²SCAN-D4": 20.9, "LC-ωPBE-D3(BJ)": 19.6, "ωB97M-V in C-PCM": 33.3}, "energy_without_thermal_terms_by_ωB97M-V_kJ_per_mol": -23.5, "centre": "Ge2", "centre's_charge": -0.08, "centre's_neighbours": [{"atoms": "Ge2–H5", "group": "H, which leaves", "length_ang": 1.543, "bond_order": 0.96, "charge": -0.06}, {"atoms": "Ge2–Si1", "group": "SiH₃", "length_ang": 2.39, "bond_order": 1.0, "charge": 0.44, "angle_from_the_leaving_atom": 109}, {"atoms": "Ge2–Si3", "group": "SiH₃", "length_ang": 2.391, "bond_order": 0.99, "charge": 0.45, "angle_from_the_leaving_atom": 109}, {"atoms": "Ge2–Ge4", "group": "GeH₃", "length_ang": 2.442, "bond_order": 0.99, "charge": 0.28, "angle_from_the_leaving_atom": 109}]}, {"point": "saddle 1", "what": "Between the two ends of its descents, Ge2–O9 forms, Ge2–H5 breaks and H23 moves from O8 to H5.", "unstable_mode_per_cm": "311i", "that_mode_mostly_changes": ["H5–H23", "Ge2–H5"], "free_energy_at_25_C_kJ_per_mol": {"ωB97M-V": 193.9, "PBE0-D3(BJ)": 184.1, "r²SCAN-D4": 177.2, "LC-ωPBE-D3(BJ)": 197.0, "ωB97M-V in C-PCM": 218.5}, "energy_without_thermal_terms_by_ωB97M-V_kJ_per_mol": 162.4, "centre": "Ge2", "centre's_charge": 0.19, "centre's_neighbours": [{"atoms": "Ge2–H5", "group": "H, which leaves", "length_ang": 1.812, "bond_order": 0.5, "charge": -0.3}, {"atoms": "Ge2–Si1", "group": "SiH₃", "length_ang": 2.392, "bond_order": 0.96, "charge": 0.44, "angle_from_the_leaving_atom": 89}, {"atoms": "Ge2–Si3", "group": "SiH₃", "length_ang": 2.391, "bond_order": 0.97, "charge": 0.42, "angle_from_the_leaving_atom": 92}, {"atoms": "Ge2–Ge4", "group": "GeH₃", "length_ang": 2.441, "bond_order": 0.96, "charge": 0.28, "angle_from_the_leaving_atom": 89}, {"atoms": "Ge2–O9", "group": "OH", "length_ang": 2.093, "bond_order": 0.37, "charge": -1.03, "hydrogen_bonds_accepted": 0, "angle_from_the_leaving_atom": 178}], "other_changing_bonds": [{"atoms": "H5–H23", "length_ang": 1.213, "bond_order": 0.22}, {"atoms": "O8–H23", "length_ang": 1.076, "bond_order": 0.58}]}, {"point": "the products' complex", "molecules": "Ge₂Si₂H₁₀O + H₂ + 3 H₂O", "free_energy_at_25_C_kJ_per_mol": {"ωB97M-V": 29.1, "PBE0-D3(BJ)": 32.9, "r²SCAN-D4": 24.2, "LC-ωPBE-D3(BJ)": 31.5, "ωB97M-V in C-PCM": 33.9}, "energy_without_thermal_terms_by_ωB97M-V_kJ_per_mol": 9.2, "centre": "Ge2", "centre's_charge": 0.35, "centre's_neighbours": [{"atoms": "Ge2–H5", "group": "H₂, which leaves", "length_ang": 4.57, "bond_order": 0, "charge": 0.0}, {"atoms": "Ge2–Si1", "group": "SiH₃", "length_ang": 2.397, "bond_order": 0.97, "charge": 0.44}, {"atoms": "Ge2–Si3", "group": "SiH₃", "length_ang": 2.402, "bond_order": 0.96, "charge": 0.42}, {"atoms": "Ge2–Ge4", "group": "GeH₃", "length_ang": 2.45, "bond_order": 0.96, "charge": 0.26}, {"atoms": "Ge2–O6", "group": "OH", "length_ang": 1.852, "bond_order": 0.72, "charge": -0.85, "hydrogen_bonds_accepted": 1}]}], "barrier": {"at_25_C_kJ_per_mol": {"ωB97M-V": 193.9, "PBE0-D3(BJ)": 184.1, "r²SCAN-D4": 177.2, "LC-ωPBE-D3(BJ)": 197.0, "ωB97M-V in C-PCM": 218.5}, "range_over_the_methods_kJ_per_mol": 41.3, "that_range_as_percent_of_ωB97M-V's_barrier": 21, "by_ωB97M-V_it_runs": "from the separate reactants to saddle 1", "its_parts_by_ωB97M-V_kJ_per_mol": {"energy_in_a_vacuum": 237.5, "the_continuum": -75.1, "zero_point_energy": -10.9, "thermal_enthalpy": 1.9, "minus_T_times_entropy": 40.5}, "the_same_rise_by_the_structures'_B3LYP-D4_kJ_per_mol": 195.5}, "rates": [{"celsius": 25, "barrier_by_ωB97M-V_kJ_per_mol": 193.9, "log10_of_the_rate_per_second_in_pure_water": {"ωB97M-V": -21.2, "PBE0-D3(BJ)": -19.5, "r²SCAN-D4": -18.3, "LC-ωPBE-D3(BJ)": -21.7, "ωB97M-V in C-PCM": -25.5}}, {"celsius": 80, "barrier_by_ωB97M-V_kJ_per_mol": 202.0, "log10_of_the_rate_per_second_in_pure_water": {"ωB97M-V": -17.0, "PBE0-D3(BJ)": -15.6, "r²SCAN-D4": -14.5, "LC-ωPBE-D3(BJ)": -17.5, "ωB97M-V in C-PCM": -20.6}}, {"celsius": 160, "barrier_by_ωB97M-V_kJ_per_mol": 213.8, "log10_of_the_rate_per_second_in_pure_water": {"ωB97M-V": -12.8, "PBE0-D3(BJ)": -11.6, "r²SCAN-D4": -10.8, "LC-ωPBE-D3(BJ)": -13.2, "ωB97M-V in C-PCM": -15.8}}], "net_reaction": {"about": "That bond's reaction with the neutral reagent, between separate molecules in the continuum with no explicit water, each at 1 mol/L but for water, which is pure. Against eight measured equilibria, ωB97M-V's net reactions are 28 kJ/mol (109%) too favourable for the four in which HF replaces a borate's OH, and 6 (47%) off on average for the rest.", "smiles": "O + [SiH3][GeH]([SiH3])[GeH3] >> [H][H] + [OH][Ge]([SiH3])([SiH3])[GeH3]", "free_energy_at_25_C_kJ_per_mol": {"ωB97M-V": 13.6, "PBE0-D3(BJ)": 18.9, "r²SCAN-D4": 8.5, "LC-ωPBE-D3(BJ)": 18.3, "CCSD(T)": 17.6, "ωB97M-V in C-PCM": 10.7}, "energy_without_thermal_terms_by_ωB97M-V_kJ_per_mol": 28.0}, "other_saddles_or_held_points": {"about": "These are the structures' own B3LYP-D4 energies, with no thermal terms, above the reactants' complex. None is on the paths above.", "list": [{"between": ["the products' complex", "an intermediate with the bond broken and a new group on the centre"], "is_a_saddle": true, "energy_kJ_per_mol": 177.6, "changing_bonds_ang": ["H–H 1.04", "O–H 1.05", "O–H 1.46", "O–H 1.03", "O–H 1.54", "O–H 1.22"]}, {"between": ["the products' complex", "an intermediate with the bond broken and a new group on the centre"], "is_a_saddle": true, "energy_kJ_per_mol": 184.7, "changing_bonds_ang": ["H–H 1.36", "O–H 1.27", "O–H 1.03", "O–H 1.16"]}]}, "starts_in_the_search": 8404, "series": ["Ge–H, with SiH₃ or GeH₃ on the centre, in which what changes is the number of GeH₃ groups on the centre", "Ge(GeH₃)(SiH₃)₂–H with each etchant"], "structures_ang": {"the separate cluster": ["Si 0.939 -1.906 0.818", "Ge -0.486 -0.023 0.448", "Si 0.721 2.012 0.784", "Ge -1.411 -0.095 -1.809", "H 0.193 -3.178 0.631", "H 1.500 -1.887 2.195", "H 2.068 -1.877 -0.148", "H -1.654 -0.079 1.461", "H 1.845 2.096 -0.185", "H -0.163 3.190 0.580", "H 1.283 2.078 2.159", "H -2.207 -1.397 -2.033", "H -0.274 -0.036 -2.849", "H -2.354 1.102 -2.052"], "the reactants' complex": ["Si -1.902 1.829 -0.664", "Ge 0.132 0.678 -1.165", "Si 1.416 1.922 -2.751", "Ge -0.344 -1.543 -2.061", "H 0.961 0.528 0.128", "O -1.474 -1.650 1.647", "O -0.638 0.682 2.839", "O 1.134 -2.483 1.411", "O 1.966 -0.217 2.733", "H -1.634 3.102 0.055", "H -2.617 2.148 -1.928", "H -2.794 0.988 0.176", "H 0.637 2.093 -4.006", "H 2.682 1.215 -3.081", "H 1.759 3.272 -2.227", "H -1.596 -2.155 -1.399", "H 0.848 -2.494 -1.817", "H -0.596 -1.463 -3.582", "H 1.761 -1.039 2.219", "H -1.853 -1.445 0.778", "H -0.906 0.763 3.766", "H -1.274 -0.773 2.058", "H 1.381 -2.492 0.473", "H 0.173 -2.244 1.417", "H 2.457 0.344 2.114", "H 0.320 0.435 2.866"], "saddle 1": ["Si 2.429 -1.682 -1.767", "Ge 0.468 -0.427 -1.220", "Si 0.266 1.867 -1.862", "Ge -1.347 -1.524 -0.012", "H 1.222 0.023 0.366", "O -0.593 -0.751 3.731", "O -1.836 2.320 1.318", "O 0.302 1.111 2.157", "O -0.432 -1.001 -3.020", "H 2.832 -1.440 -3.180", "H 2.155 -3.141 -1.631", "H 3.595 -1.362 -0.899", "H 0.862 2.076 -3.211", "H 0.929 2.811 -0.921", "H -1.170 2.250 -1.950", "H -0.791 -2.341 1.182", "H -2.162 -2.496 -0.895", "H -2.342 -0.497 0.577", "H 0.051 -1.045 4.396", "H -0.752 -1.532 3.173", "H -0.520 1.603 1.812", "H -2.296 1.731 0.697", "H 0.740 0.604 1.315", "H -0.028 0.385 2.792", "H 0.094 -0.682 -3.769", "H -1.676 3.138 0.821"], "the products' complex": ["Si 2.264 2.178 0.706", "Ge 0.813 0.278 0.883", "Si 0.241 -0.296 3.144", "Ge 1.602 -1.655 -0.401", "H -3.472 0.392 2.465", "O -0.736 0.871 0.060", "O -0.232 1.428 -2.554", "O -1.306 -1.008 -3.227", "O -2.186 -1.371 -0.650", "H 3.548 1.881 1.390", "H 2.532 2.480 -0.724", "H 1.638 3.366 1.341", "H -0.353 0.870 3.848", "H 1.470 -0.721 3.864", "H -0.735 -1.417 3.156", "H 0.587 -2.812 -0.299", "H 2.959 -2.139 0.150", "H 1.773 -1.272 -1.884", "H -1.327 0.098 -0.119", "H -2.935 0.532 1.945", "H -0.385 1.295 -1.582", "H 0.733 1.434 -2.653", "H -0.904 -0.113 -3.089", "H -2.007 -0.873 -3.883", "H -1.667 -2.105 -0.286", "H -1.915 -1.321 -1.600"]}, "run_times": ["search by a learned potential (OrbMol-v2) plus a model of solvation (26 atoms): 634 s on 32 vCPUs (AMD EPYC).", "convergence of saddles, with the descents to their ends, by B3LYP-D4 in C-PCM water, in PySCF, 8 runs (26 atoms): 131 to 1,986 s each on 8 vCPUs (AMD EPYC).", "relaxation of the lowest candidates by B3LYP-D4 in C-PCM water, in PySCF, 3 runs (15 to 26 atoms): 137 to 553 s each on 8 vCPUs (AMD EPYC).", "vibrations by B3LYP-D4 in C-PCM water, in PySCF, 5 runs (14 to 26 atoms): 140 to 909 s each on 16 vCPUs (AMD EPYC, Intel Xeon).", "def2-TZVPD single points in PySCF, in four functionals in SMD water, and in ωB97M-V also in C-PCM and a vacuum, 10 runs (2 to 26 atoms): 5 to 971 s each on 4 vCPUs (AMD EPYC, Intel Xeon).", "search by a learned potential (OrbMol-v2) plus a model of solvation, 3 runs (12 to 15 atoms): 28 to 287 s each on 16 vCPUs (AMD EPYC).", "relaxation of the lowest candidates by B3LYP-D4 in C-PCM water, in PySCF, 4 runs (2 to 14 atoms): 12 to 133 s each on 4 vCPUs (AMD EPYC).", "vibrations by B3LYP-D4 in C-PCM water, in PySCF, 3 runs (2 to 12 atoms): 4 to 235 s each on 4 vCPUs (AMD EPYC, Intel Xeon).", "search by a learned potential (OrbMol-v2) plus a model of solvation, 2 runs (2 to 3 atoms): 10 to 13 s each on 4 vCPUs (AMD EPYC)."]}